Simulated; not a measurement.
{"formula": "PbBi2S4", "space_group": "Pnma", "property": "the elastic constants, and the bulk, shear and Young's moduli, in a hybrid", "method": {"name": "small strains in a hybrid, starting from the crystal as relaxed in r²SCANh", "program": "dft", "run_in": "r²SCANh", "as_run": ["The DFT code strained the relaxed crystal in r²SCANh. Its stresses are corrected for a coarse k-mesh by runs of r²SCAN."], "by_quantity": ["bulk modulus: r²SCANh, Hill's mean"], "in_general": "The crystal is strained slightly along each independent direction, in the hybrid that relaxed it and its own magnetic order. Each cell's atoms are relaxed on a coarse k-mesh, and r²SCAN's change of stress on a fine one corrects for that, except in a magnetic or correlated insulator, or where a strain nearly closes r²SCAN's gap. The moduli are Hill's means at 0 K. The DFT code relaxes the crystal and each strained cell's atoms, and gives the stresses. Our own scripts combine them and fit the constants."}, "notes": ["The DFT code strained the relaxed crystal in r²SCANh. Its stresses are corrected for a coarse k-mesh by runs of r²SCAN."], "caution": "Some of these results are doubtful; see the notes after them.", "structure": {"cell": {"a": 12.209, "b": 4.044, "c": 14.743}, "sites": [["Pb", "4c", 0.2272, 0.25, 0.1642], ["Bi", "4c", 0.0763, 0.25, 0.8974], ["Bi", "4c", 0.0718, 0.25, 0.3912], ["S", "4c", 0.0037, 0.25, 0.2129], ["S", "4c", 0.073, 0.25, 0.5867], ["S", "4c", 0.2768, 0.25, 0.8076], ["S", "4c", 0.3619, 0.25, 0.5229]], "relaxed_in": "r²SCANh", "starting_structure": "a measured one from the Crystallography Open Database"}, "values": {"bulk_modulus_in_GPa": 31, "shear_modulus_in_GPa": 20, "Young's_modulus_in_GPa": 49}, "notes_on_the_results": {"notes": ["Elastic constants in GPa (atoms relaxed under strains of about 1%, x along a and y in the plane of a and b): C₁₁ = 37.8, C₁₂ = 18.5, C₁₃ = 1.6, C₂₂ = 96.6, C₂₃ = 34.5, C₃₃ = 77.0, C₄₄ = 31.2, C₅₅ = 12.1, C₆₆ = 13.7.", "A polycrystal, by Hill's mean: bulk modulus 30.8 GPa, shear modulus 19.8 GPa, Young's modulus 49.0 GPa, Poisson's ratio 0.23. The crystal is so anisotropic that the mean is only a rough guide, since Reuss's and Voigt's bounds put the bulk modulus between 26.0 and 35.6 GPa.", "Held at r²SCANh's lattice and not its own, and with its atoms relaxed, r²SCAN gives a bulk modulus of 34.4 GPa and a shear modulus of 19.7 GPa."]}, "run_times": {"this_calculation": ["r²SCAN relaxation in a fixed cell for the elastic constants, 7 runs (28 atoms, 24 k-points): from 26 s (7 steps) to 76 s (8 steps) on 16 vCPUs, summing to 5.6 min.", "r²SCANh relaxation in a fixed cell for the elastic constants, 6 runs (28 atoms, 6 k-points): from 34 s to 81 s (both of those: 6 steps) on 16 vCPUs, summing to 4.8 min.", "r²SCAN single point for the elastic constants, 12 runs (28 atoms): from 17 s (6 k-points) to 49 s (24 k-points) on 4 vCPUs (AMD EPYC), summing to 5.8 min.", "Together these used 3.2 vCPU-hours."]}}